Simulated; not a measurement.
{"formula": "ScRh", "space_group": "Pm-3m", "property": "Seebeck coefficient against doping and temperature", "of": {"carriers": "electrons"}, "method": {"name": "Boltzmann equation at a constant relaxation time, on HSE06's bands with spin–orbit coupling, as our own script fitted them to its levels and r²SCAN's", "program": "The DFT code and BoltzTraP2 26.3.1", "known_error": "In our tests on five undoped semimetals at 300 K, it had the wrong sign in two, and missed the measured coefficients by 8 to 79 μV/K, while it gave another, Fe₂VAl, a false gap of about 1 eV. In later tests with the DFT code on ScAs and WSi₂, whose bands overlap by over 1 eV, it had the right signs, and missed their small coefficients by up to 7 μV/K. Our only test on a doped crystal whose bands overlap by over 0.1 eV in r²SCAN was Cu₃SbSe₄, which is really a semiconductor, and there it missed measured coefficients by up to 370 μV/K."}, "notes": ["Each mass is that of one parabolic band with as many electrons and the same conductivity or Seebeck coefficient. Those are of the electrons alone, and count the undoped crystal's own among them.", "While one sign of carrier conducts, the coefficient depends on how the relaxation time changes with energy, and not on its length. The second set of values has scattering in proportion to the density of states, which in doped crystals missed measurements by more, nearly always falling short, and sometimes had the wrong sign. Among undoped semimetals it had the measured sign in CoSi, NbP, NbAs, TaAs and ScAs, but on r²SCAN's bands not in Fe₂VAl.", "Doping only moves the Fermi level in the static crystal's bands, which is crude at 10²¹ per cm³. Phonon drag and polarons are left out, and whether the crystal can be so doped or so heated isn't calculated."], "caution": "Some of these results are doubtful; see the notes after them.", "values": {"seebeck_coefficient_microvolt_per_K": null}, "structure": {"cell": {"a": 3.21}, "sites": [["Sc", "1a", 0, 0, 0], ["Rh", "1b", 0.5, 0.5, 0.5]], "relaxed_in": "r²SCAN", "starting_structure": "a measured one from the Crystallography Open Database"}, "ground_state": {"method": "r²SCAN", "program": "dft", "energy_above_hull_meV_per_atom": 0, "magnetic_order": "none"}, "notes_on_the_results": {"notes": ["The interpolation misses further points by about 14 meV, which is more than our check allows. So the figures are only a guide, and aren't counted as this crystal's values.", "The bands are r²SCAN's, corrected by a fit to HSE06's own levels at 87 k-points. Near the edges the fit misses a point that is left out of it by about 13 meV, on average.", "The bands have an overlap of 1.64 eV, against an overlap of 1.16 eV in r²SCAN with spin–orbit coupling. A narrow gap or an overlap can change much with the method, and these results with it.", "Within 0.3 eV of their bottom, the conduction bands have minima at R (one valley, shared by 2 bands). Valleys with a barrier of under 15 meV between them count as one.", "BoltzTraP2 interpolated the bands from 701 k-points that symmetry leaves distinct, and misses further points in and around the overlap by about 14 meV.", "If the real crystal has a gap, even HSE06 may leave it too narrow or closed, since the structure was relaxed without one, which can move the bonds that set it.", "The undoped crystal's own electrons and holes change the coefficient by 10 μV/K or more up to 10²¹ per cm³ at 300 K, up to 10²¹ at 600 K and up to 10²¹ at 900 K, and the second set's often at heavier doping and lower temperature too. Those values hang on the overlap, and on giving electrons and holes the same relaxation time.", "The undoped values hang on the overlap, and the coefficient above all on the assumption that electrons and holes have the same relaxation time. At 600 and 900 K the two sets disagree even in its sign, so the bands alone don't settle it.", "The highest power factor is sought among the dopings of 10¹⁷ to 10²¹ per cm³ that give the coefficient the carriers' own sign, and leave the Fermi level within 0.5 eV of the overlap. At 300, 600 and 900 K it is still rising at one of those limits. At 300, 600 and 900 K its coefficient is under 100 μV/K in size, so the carriers' own conduction of heat would leave a poor thermoelectric."]}, "run_times": {"this_property": ["r²SCAN+SOC single point with band energies, 8 runs (2 atoms, 1,458 k-points): from 7 s (bands at 4 k-points) to 21 s (bands at 256 k-points) on 4 vCPUs, summing to 94 s.", "Gaussian-process model of a hybrid's correction to the bands, 4 runs: 1 to 2 s each on 4 vCPUs (AMD EPYC), summing to 7 s.", "HSE06+SOC single point with band energies, 3 runs (2 atoms, 256 k-points, light settings): from 2.7 min (bands at 20 k-points) to 4.0 min (bands at 28 k-points) on 16 vCPUs (AMD EPYC), summing to 9.4 min.", "BoltzTraP2, band interpolation and Boltzmann transport (2 atoms, 6 bands, 701 irreducible k-points): 64 s on 4 vCPUs (AMD EPYC).", "BoltzTraP2, band interpolation and search for valleys (2 atoms, 6 bands, 701 irreducible k-points): 59 s on 4 vCPUs (AMD EPYC).", "Together these used 2.8 vCPU-hours."]}}